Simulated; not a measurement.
{"material": "amorphous B₅₇Si₂₃Al₂₀ oxide", "family": "silicate glasses and oxynitrides", "design": {"base": "B", "second": "Si", "second_percent": 23, "third": "Al", "third_percent": 20, "fourth": null, "fourth_percent": 0, "nitrogen": 0}, "nominal_atomic_percent": {"Al": 7.65, "B": 21.8, "O": 61.76, "Si": 8.8}, "method": "One cell of this glass, which learned potentials quenched from the melt and DFT then relaxed. One cell's values scatter about the glass's. Springs kept the hot anions from pairing. So fast a quench leaves more disorder than a real glass has, and the composition may really crystallise or unmix. VASP then calculated the cells in r²SCAN+rVV10 at one k-point, without spin. A cell counts as relaxed if no force is over 0.15 eV/Å. A learned potential proposes how the ions follow a strain or a field, and directions in which it slides are pinned. That can leave one cell's modulus a fifth too high. The moduli are Voigt's averages, an upper bound. Neighbours are counted within 1.32 times the cation's usual distance to its three nearest anions, and their means are over the cations. The mean bond length averages each kind of bond's median. The formation energy is from the elements' crystals and molecules, whose runs had their own cutoff and k-meshes, with no correction. The electrons' responses are plain r²SCAN's. The spectrum is of independent electrons on a finer mesh, with the empty bands raised by HSE06's shift. Tauc's line is fitted where α is 30,000 to 200,000 per cm, and no gap is given where it ends well below the cells' lowest transitions. The index is at 633 nm, from ε∞ in a finite field, with that spectrum's dispersion.", "check_against_measurements": {"summary": "Against measurements on dense films and bulk glasses of oxides and oxynitrides, this method's mean error, and its root-mean-square error in a change, were: density 1% low and 5% (45 cases); Young's modulus 18% low and 21% (29 cases); index 1% high and 3% (34 cases); dielectric constant κ 3% low and 37% (76 cases); Tauc gap 13% low and 23% (31 cases, and 1 with no value). Over amorphous materials of all sorts, they were 1% high and 2% for 50 bond lengths, and 1% high and 13% for 53 coordination numbers. No formation energy or thermal conductivity was compared.", "properties": {"density": {"bar": "met", "least_change_taken_as_resolved": "12%"}, "Young's modulus": {"bar": "missed, with an error in a change of 21% (23% among films), against a bar of 11% and 64% for predicting no change", "least_change_taken_as_resolved": "26%"}, "refractive index": {"bar": "missed, with an error in a change of 4.1% among films, against a bar of 3.5% and 19% for predicting no change", "least_change_taken_as_resolved": "7%"}, "dielectric constant κ": {"bar": "missed, with an error in a change of 37% (45% among films), against a bar of 15% and 90% for predicting no change", "least_change_taken_as_resolved": "57%"}, "Tauc gap": {"bar": "missed, with an error in a change of 23%, against a bar of 9% and 39% for predicting no change", "least_change_taken_as_resolved": "26%"}, "mean bond length": {"bar": "missed, with an error in a change of 2.7% among films, against a bar of 2% and 22% for predicting no change", "least_change_taken_as_resolved": "4%"}, "mean coordination number": {"bar": "missed, with an error in a change of 13% (15% among films), against a bar of 10% and 69% for predicting no change", "least_change_taken_as_resolved": "17%"}}}, "atoms_in_the_cell": {"Al": 8, "B": 22, "O": 63, "Si": 9}, "density_g_per_cm3": 2.138, "youngs_modulus_gpa": 49.777, "mean_coordination": 3.564, "mean_bond_length_angstrom": 1.528, "formation_energy_ev_per_atom": -2.762, "static_dielectric_constant": 4.246, "refractive_index": 1.492, "tauc_gap_ev": 7.535, "bulk_modulus_gpa": 34.088, "shear_modulus_gpa": 19.806, "electronic_dielectric_constant": 2.202, "hse06_gap_between_levels_at_gamma_ev": 6.53, "failures": [], "structure_from_the_learned_potential": {"cubic_cell_side_angstrom": 10.927, "positions_angstrom": {"Al": [[3.93, 9.439, 2.973], [2.274, 7.521, 4.725], [5.713, 4.341, 8.201], [3.837, 6.619, 7.15], [7.406, 9.169, 10.035], [5.98, 3.576, 1.788], [2.106, 9.846, 9.533], [10.347, 0.956, 6.595]], "B": [[4.709, 9.697, 0.117], [7.14, 3.101, 10.534], [0.781, 6.968, 0.29], [5.07, 8.044, 5.061], [4.487, 2.977, 10.288], [4.412, 5.428, 2.58], [5.274, 2.902, 5.898], [5.679, 7.418, 8.507], [0.534, 3.087, 1.238], [7.461, 1.371, 2.823], [2.757, 7.242, 1.896], [1.468, 7.15, 8.826], [0.975, 4.829, 4.514], [4.219, 9.582, 8.351], [10.288, 2.557, 8.935], [2.711, 0.973, 3.773], [7.074, 6.19, 2.445], [0.791, 1.269, 10.586], [4.201, 4.743, 5.008], [8.637, 5.514, 6.276], [9.395, 4.377, 4.252], [1.285, 2.522, 5.265]], "O": [[7.65, 3.721, 0.858], [5.137, 10.543, 8.042], [10.549, 6.87, 0.983], [0.393, 10.607, 7.225], [1.632, 3.795, 1.608], [1.196, 0.016, 10.387], [7.987, 6.32, 1.477], [8.518, 4.093, 3.23], [7.874, 1.946, 10.215], [10.679, 4.533, 3.927], [1.384, 8.566, 5.803], [8.244, 10.419, 9.169], [5.948, 5.367, 2.198], [2.687, 8.049, 3.052], [4.561, 8.189, 8.085], [4.142, 5.615, 3.93], [2.999, 1.719, 2.644], [8.949, 6.021, 10.036], [0.287, 2.389, 6.165], [1.749, 3.76, 4.868], [0.476, 2.142, 9.553], [1.119, 8.552, 8.645], [2.836, 9.965, 7.811], [6.008, 9.811, 10.847], [9.528, 1.599, 8.196], [8.616, 8.461, 0.113], [1.892, 7.52, 0.869], [5.188, 8.696, 3.904], [5.726, 2.924, 0.06], [3.416, 2.534, 0.104], [5.314, 6.094, 8.209], [7.377, 0.215, 3.514], [4.677, 3.471, 4.801], [8.699, 6.77, 5.772], [3.821, 9.614, 9.875], [4.055, 9.64, 1.278], [9.847, 3.824, 9.016], [9.105, 0.463, 5.54], [3.706, 6.3, 1.714], [6.951, 1.402, 7.836], [5.003, 1.57, 6.13], [8.257, 5.393, 7.576], [6.404, 2.194, 2.71], [4.223, 3.966, 2.091], [0.874, 6.574, 9.902], [8.699, 1.696, 2.245], [7.213, 6.744, 3.641], [8.922, 4.423, 5.538], [8.296, 9.0, 4.626], [6.67, 10.479, 5.954], [3.209, 10.671, 3.892], [6.772, 7.84, 9.066], [0.692, 1.752, 0.933], [3.833, 7.707, 5.634], [7.162, 4.113, 9.414], [2.304, 6.591, 7.984], [10.24, 3.67, 1.19], [1.851, 1.391, 4.751], [4.461, 3.484, 9.072], [6.186, 7.648, 5.775], [1.378, 6.088, 4.579], [3.863, 5.151, 6.24], [6.074, 3.646, 6.693]], "Si": [[5.903, 0.526, 6.965], [8.076, 1.026, 8.899], [9.016, 6.97, 0.422], [3.025, 2.942, 1.643], [7.911, 10.546, 4.909], [1.404, 9.412, 7.11], [7.601, 7.601, 4.941], [8.618, 4.865, 9.027], [8.857, 3.256, 1.879]]}}, "structure_relaxed_by_dft": {"cubic_cell_side_angstrom": 11.002, "positions_angstrom": {"Al": [[3.913, 9.478, 2.961], [2.271, 7.57, 4.767], [5.737, 4.399, 8.278], [3.875, 6.69, 7.194], [7.467, 9.203, 10.093], [6.024, 3.595, 1.805], [2.157, 9.949, 9.554], [10.415, 0.94, 6.673]], "B": [[4.732, 9.674, 0.102], [7.179, 3.132, 10.604], [0.773, 6.975, 0.304], [5.07, 8.096, 5.066], [4.511, 3.048, 10.384], [4.478, 5.455, 2.626], [5.304, 2.918, 5.984], [5.757, 7.48, 8.528], [0.547, 3.132, 1.237], [7.52, 1.412, 2.885], [2.776, 7.242, 1.942], [1.505, 7.238, 8.899], [0.982, 4.858, 4.562], [4.274, 9.636, 8.392], [10.353, 2.574, 8.98], [2.707, 0.981, 3.773], [7.139, 6.221, 2.449], [0.858, 1.341, 10.602], [4.25, 4.783, 5.072], [8.658, 5.562, 6.316], [9.45, 4.444, 4.274], [1.27, 2.513, 5.292]], "O": [[7.703, 3.739, 0.861], [5.175, 10.629, 8.117], [10.598, 6.861, 0.966], [0.445, 10.695, 7.274], [1.639, 3.845, 1.644], [1.32, 0.108, 10.39], [8.019, 6.339, 1.446], [8.59, 4.17, 3.229], [7.906, 1.977, 10.268], [10.745, 4.603, 3.987], [1.389, 8.611, 5.855], [8.271, 10.502, 9.272], [6.012, 5.379, 2.247], [2.691, 8.074, 3.088], [4.639, 8.256, 8.096], [4.215, 5.64, 3.982], [2.997, 1.769, 2.669], [9.004, 6.02, 10.099], [0.255, 2.368, 6.178], [1.728, 3.764, 4.912], [0.494, 2.205, 9.575], [1.148, 8.646, 8.704], [2.887, 10.016, 7.829], [6.037, 9.758, 10.915], [9.601, 1.572, 8.278], [8.68, 8.476, 0.081], [1.886, 7.458, 0.933], [5.173, 8.763, 3.915], [5.76, 2.967, 0.072], [3.439, 2.618, 0.131], [5.369, 6.154, 8.247], [7.452, 0.273, 3.608], [4.705, 3.495, 4.888], [8.694, 6.826, 5.819], [3.852, 9.64, 9.914], [4.059, 9.602, 1.257], [9.864, 3.822, 9.048], [9.165, 0.404, 5.651], [3.771, 6.341, 1.769], [7.018, 1.396, 7.885], [5.05, 1.576, 6.205], [8.309, 5.421, 7.624], [6.449, 2.219, 2.734], [4.262, 4.0, 2.131], [0.889, 6.669, 9.966], [8.76, 1.747, 2.303], [7.301, 6.818, 3.625], [8.948, 4.488, 5.551], [8.303, 9.067, 4.651], [6.704, 10.542, 6.018], [3.194, 10.741, 3.835], [6.863, 7.904, 9.066], [0.738, 1.816, 0.876], [3.839, 7.756, 5.661], [7.19, 4.153, 9.48], [2.359, 6.69, 8.061], [10.311, 3.685, 1.212], [1.863, 1.389, 4.776], [4.486, 3.561, 9.166], [6.196, 7.684, 5.762], [1.427, 6.109, 4.637], [3.902, 5.21, 6.299], [6.099, 3.662, 6.791]], "Si": [[5.95, 0.524, 7.033], [8.128, 1.032, 8.971], [9.066, 6.982, 0.403], [3.043, 2.998, 1.68], [7.955, 10.613, 4.983], [1.432, 9.481, 7.151], [7.625, 7.655, 4.951], [8.654, 4.883, 9.074], [8.915, 3.299, 1.892]]}}, "run_times": ["melt and quench on the learned potential PET-MAD-S 1.6 (with VASP's single points, to correct its pressure), 6 runs (102 atoms): 5,648 to 7,483 s each on 4 vCPUs (AMD EPYC).", "r²SCAN+rVV10 relaxation in VASP, 6 runs (102 atoms): 296 to 433 s each on 16 vCPUs (AMD EPYC, Intel Xeon).", "r²SCAN response to a field in VASP, 4 runs (102 atoms): 824 to 3,553 s each on 16 vCPUs (AMD EPYC, Intel Xeon).", "r²SCAN+rVV10 force constants in VASP, 4 runs (102 atoms): 397 to 867 s each on 16 vCPUs (AMD EPYC).", "r²SCAN+rVV10 elastic constants in VASP, 6 runs (102 atoms): 820 to 1,122 s each on 16 vCPUs (AMD EPYC, Intel Xeon).", "HSE06 levels in VASP, 4 runs (102 atoms): 105 to 162 s each on 16 vCPUs (AMD EPYC).", "r²SCAN optical spectrum in VASP, 4 runs (102 atoms): 486 to 555 s each on 16 vCPUs (AMD EPYC).", "r²SCAN response to a field in VASP (again, by damped steps, as the Born charges had missed their sum rule), 2 runs (102 atoms): 1,137 to 1,705 s each on 16 vCPUs (AMD EPYC)."]}